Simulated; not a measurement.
{"formula": "Ca2SnSe3", "space_group": "P-3m1", "property": "infrared spectrum", "method": {"name": "r²SCAN+rVV10, from the harmonic vibrations at Γ and the Born charges, with the response to a field in r²SCAN", "program": "dft", "known_error": "In our tests of r²SCAN on 200 measured infrared and Raman lines of 41 crystals, half of the frequencies were within 1.6% and nine in ten within 7%, soft ones worst, but no intensity was compared with a measurement."}, "notes": ["By symmetry, the optical modes are 2A1g + 2Eg, seen in Raman spectra alone; and 3A2u + 3Eu, seen in infrared spectra alone.", "Only a few kinds of bond are examined in naming a mode's motion, so it may also stretch others.", "The lines are at their harmonic, transverse frequencies. Stability away from Γ wasn't calculated. Intensities are areas, averaged over directions and for a mole of the formula as it's written. A relative one has the largest as 100, and is null where symmetry forbids the line. Brackets give the direction of the field that is absorbed. Only the main shares of the kinetic energy are given.", "The values leave out spin–orbit coupling.", "The remaining notes are on the crystal's structure and ground state.", "The gap in r²SCAN+rVV10 is typically 20 to 30% too narrow, by our tests."], "structure": {"cell": {"a": 4.199, "c": 10.391}, "sites": [["Ca", "2d", "1/3", "2/3", 0.3366], ["Sn", "1a", 0, 0, 0], ["Se", "1b", 0, 0, 0.5], ["Se", "2d", "1/3", "2/3", 0.8265]], "relaxed_in": "r²SCAN+rVV10", "starting_structure": "a calculated one from the Open Quantum Materials Database"}, "values": {"infrared_active_lines": 6, "strongest_line_cm-1": 179, "its_intensity_km_per_mol": 935, "total_intensity_km_per_mol": 2235, "highest_polar_longitudinal_frequency_cm-1": 258, "lines": [{"frequency_cm-1": 52, "symmetry": "Eu (⊥ c)", "relative_intensity": 39, "raman_active": false, "kinetic_energy": "Sn 72%, Se 20%"}, {"frequency_cm-1": 101, "symmetry": "Eg", "relative_intensity": null, "raman_active": true, "kinetic_energy": "Se 76%, Ca 24%"}, {"frequency_cm-1": 108, "symmetry": "Eu (⊥ c)", "relative_intensity": 22, "raman_active": false, "kinetic_energy": "Se 95%"}, {"frequency_cm-1": 118, "symmetry": "A2u (∥ c)", "relative_intensity": 8, "raman_active": false, "kinetic_energy": "Se 54%, Sn 44%"}, {"frequency_cm-1": 134, "symmetry": "A1g", "relative_intensity": null, "raman_active": true, "kinetic_energy": "Se 89%"}, {"frequency_cm-1": 147, "symmetry": "A2u (∥ c)", "relative_intensity": 45, "raman_active": false, "kinetic_energy": "Se 63%, Ca 23%"}, {"frequency_cm-1": 170, "symmetry": "Eg", "relative_intensity": null, "raman_active": true, "kinetic_energy": "Ca 76%, Se 24%", "motion": "stretches Ca–Se"}, {"frequency_cm-1": 179, "symmetry": "Eu (⊥ c)", "relative_intensity": 100, "raman_active": false, "kinetic_energy": "Ca 70%, Se 30%", "motion": "stretches Ca–Se"}, {"frequency_cm-1": 211, "symmetry": "A2u (∥ c)", "relative_intensity": 26, "raman_active": false, "kinetic_energy": "Ca 56%, Se 28%, Sn 16%", "motion": "stretches Ca–Se"}, {"frequency_cm-1": 253, "symmetry": "A1g", "relative_intensity": null, "raman_active": true, "kinetic_energy": "Ca 89%", "motion": "stretches Ca–Se"}]}, "ground_state": {"method": "r²SCAN+rVV10", "program": "dft", "energy_above_hull_meV_per_atom": 48, "magnetic_order": "none"}, "notes_on_the_results": {"notes": ["The Born charges, as means over directions and each element's atoms, are 2.52 for Ca, 3.67 for Sn and −2.90 for Se. A line's dipole needn't follow from the mean Born charges, since their principal values run from 2.44 to 4.28 for Sn."]}, "run_times": {"this_property": ["r²SCAN+rVV10 finite-difference Γ-point phonons with their ground state (6 atoms, 144 k-points): 34 s on 16 vCPUs (Intel Xeon).", "r²SCAN DFPT permittivity and Born charges with their ground state (6 atoms, 144 k-points, further k-points of its own for the field's response): 30 s on 16 vCPUs (Intel Xeon).", "Together these used 17 vCPU-minutes."]}}